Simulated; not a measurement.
{"title": "GaH(g) → GaH*, on H-covered AlN(0001)", "sort": "adsorption of a growth species", "process": "epitaxy on AlN from the vapour, or its doping, pretreatment or contamination", "equation": "GaH(g) → GaH*", "surface": "H-covered AlN(0001): the face that ends in Al. Three top atoms in four bear H. In the equation, * marks a group on the surface.", "molecules": ["gallium monohydride"], "series": [{"series": "adsorption of a growth species, as the reaction changes (crystal: AlN; face: (0001); cover: H; with one top atom in four uncovered)", "what_changes": "the reaction", "here": "GaH(g) → GaH*"}, {"series": "adsorption of a growth species, as the crystal changes (reaction: GaH(g) → GaH*; face: (0001); cover: H; with one top atom in four uncovered)", "what_changes": "the crystal", "here": "AlN"}, {"series": "adsorption of a growth species, as the face changes (reaction: GaH(g) → GaH*; crystal: AlN; cover: H)", "what_changes": "the face", "here": "(0001), with one top atom in four uncovered"}], "method": {"slab": "The slab has 8 atomic layers, and was built at the bulk's r²SCAN+rVV10 lattice constants. Its lowest two layers are held, as is the underside's ending of H on three dangling bonds in four and BF₃ on the fourth. The top's reconstruction and cover were chosen, and weren't tested against others. For this record DFT relaxed all but the 45 held atoms of the slab's 126 (Al₄₈B₃N₄₈H₁₈F₉), in a periodic cell of 10.75 by 10.75 Å at 120° (1.00 nm²) that is 27.5 Å high.", "dft": "Plane-wave PAW DFT in our DFT code, with a cutoff of 570 eV (around which the plane waves fade out), a 2×2 mesh of k-points shifted from Γ by 0.5 and 0.5 of a step, Gaussian smearing of 0.02 eV and a dipole correction. Each gas is one molecule in a box, at the same cutoff. Structures were converged on r²SCAN+rVV10's own forces, to 0.03 eV/Å unless a doubt says otherwise, by our optimiser, in which a learned potential only chooses the next point. Each energy is then a single point with a search for lower electronic states, magnetic ones included. The values in HSE06-D3(BJ), rev-vdW-DF2, RPBE and ωB97M-V are such single points on r²SCAN+rVV10's structures, and not those methods' own minima or saddles. RPBE has no dispersion term, so can put a state that dispersion binds, as it does a large adsorbed molecule, far too high.", "search": "Where a state's sites or forms were searched, that was done with the potential PET-MAD (PET-MAD-S 1.6, learned from r²SCAN without spin), with D3(BJ) added. DFT relaxed the lowest few, and its lowest is given, passing over any that were seen to have split or swapped atoms. A lower form may exist."}, "known_errors": ["This sort of step hasn't been checked against measurements. Where 17 of our saddles' energies from the gas were set against experiments, mostly for small molecules on silicon and metals, r²SCAN+rVV10 was off by 0.38 eV on average (70% of their mean size), and too low in 16. On the same structures the error was 0.30 eV (55%) in rev-vdW-DF2, 0.28 eV (51%) in RPBE.", "On our structures, mostly of non-metals, VASP's single points repeated 133 of r²SCAN+rVV10's barriers to 0.008 eV on average (1% of their mean size), and 159 reaction energies to 0.012 eV (1%). A finer k-mesh moved such values by under 0.01 eV on average (under 1%), and by 0.17 eV at most.", "Energies are electronic ones, extrapolated to no smearing, with no zero-point, thermal or entropy terms and no spin–orbit coupling. They hold for this slab and coverage, and the slab's size wasn't varied for this case."], "values": [{"quantity": "adsorption energy", "definition": "The energy with the molecule in the lowest place that was found, less that of the surface and the molecule apart, so it's negative where it binds. No path from the gas was calculated. Forms in which it takes a covering atom from the surface, which can lie lower, were passed over.", "eV": {"r²SCAN+rVV10": -2.95, "HSE06-D3(BJ)": -2.97, "rev-vdW-DF2": -2.52, "RPBE": -2.1, "ωB97M-V": -2.61}, "agreement": "The slab's 4 methods with dispersion agree on the sign, and span 0.45 eV, or 15% of r²SCAN+rVV10's value. RPBE, without dispersion, has the same sign as r²SCAN+rVV10."}], "states": {"about": "All of these are r²SCAN+rVV10's, unless a key names another method. An atom's number is its place in the cell, and a bonded neighbour is any atom within about 1.3 times the sum of the covalent radii, which at a saddle can be a mere contact. A slab's gap and edges are those of the whole thin slab at its k-points, surface states and underside included, so they aren't the material's own. Those points omit Γ, so they can overstate even the slab's gap, and serve only to compare states. Where a molecule has no bound empty level, its LUMO is a state of its box. The dipole is the whole cell's, and is positive where its positive end is on top.", "each": [{"state": "the surface", "formula": "Al₄₈B₃N₄₈H₁₈F₉", "forms_relaxed_by_dft": 1, "gap_eV": {"r²SCAN+rVV10": 4.08, "HSE06-D3(BJ)": 4.86}, "band_edges_from_the_vacuum_eV": {"r²SCAN+rVV10": {"highest_filled": -8.15, "lowest_empty": -4.07}, "HSE06-D3(BJ)": {"highest_filled": -8.65, "lowest_empty": -3.79}}, "dipole_e_Å": -0.33}, {"state": "GaH in the gas", "formula": "GaH", "bonded_neighbours_Å": {"Ga1": "H2 1.67", "H2": "Ga1 1.67"}, "bader_charges_e": {"Ga1": 0.51, "H2": -0.51}, "homo_lumo_gap_eV": {"r²SCAN+rVV10": 3.02, "HSE06-D3(BJ)": 3.52}}, {"state": "GaH on the surface", "formula": "Al₄₈GaB₃N₄₈H₁₉F₉", "forms_relaxed_by_dft": 5, "bonded_neighbours_Å": {"Ga127": "H128 1.54, H120 1.90, H125 1.90, Al10 2.50", "H128": "Ga127 1.54"}, "bader_charges_e": {"Ga127": 0.29, "H128": -0.32}, "gap_eV": {"r²SCAN+rVV10": 3.35, "HSE06-D3(BJ)": 3.96}, "band_edges_from_the_vacuum_eV": {"r²SCAN+rVV10": {"highest_filled": -6.95, "lowest_empty": -3.6}, "HSE06-D3(BJ)": {"highest_filled": -7.27, "lowest_empty": -3.3}}, "dipole_e_Å": -0.07, "positions_Å": "Al10 3.56 6.16 16.11; H120 1.19 4.67 17.72; H125 3.45 3.37 17.72; Ga127 2.95 5.11 18.29; H128 2.77 4.79 19.79"}]}, "run_times": ["relaxations with the learned potential PET-MAD and D3(BJ) (128 atoms): 116 s on 8 vCPUs (AMD EPYC).", "r²SCAN+rVV10 relaxation in our DFT code, with the learned potential PET-MAD choosing the steps, 6 runs (126 to 128 atoms): 57 to 525 s each on 16 vCPUs (AMD EPYC, Intel Xeon).", "r²SCAN+rVV10 single point in our DFT code, with a search for lower electronic states, 6 runs (126 to 128 atoms): 120 to 250 s each on 16 vCPUs (Intel Xeon, Intel Xeon 6975P-C, Intel Xeon Platinum 8488C).", "rev-vdW-DF2 single point in our DFT code, with a search for lower electronic states, 2 runs (126 to 128 atoms): 65 to 71 s each on 16 vCPUs (AMD EPYC).", "RPBE single point in our DFT code, with a search for lower electronic states, 2 runs (126 to 128 atoms): 80 to 130 s each on 16 vCPUs (Intel Xeon).", "HSE06-D3(BJ) single point in our DFT code, with a search for lower electronic states, 2 runs (126 to 128 atoms): 1,010 to 1,058 s each on 16 vCPUs (AMD EPYC 9755, Intel Xeon).", "ωB97M-V single point in our DFT code, with a search for lower electronic states, 2 runs (126 to 128 atoms): 1,345 to 2,017 s each on 16 vCPUs (AMD EPYC).", "r²SCAN+rVV10 relaxation of a molecule in our DFT code, with the learned potential PET-MAD choosing the steps (2 atoms): 35 s on 8 vCPUs (AMD EPYC).", "r²SCAN+rVV10 single point of a molecule in our DFT code, with a search for lower electronic states (2 atoms): 52 s on 8 vCPUs (AMD EPYC).", "rev-vdW-DF2 single point of a molecule in our DFT code, with a search for lower electronic states (2 atoms): 16 s on 8 vCPUs (AMD EPYC).", "RPBE single point of a molecule in our DFT code, with a search for lower electronic states (2 atoms): 9 s on 8 vCPUs (AMD EPYC).", "HSE06-D3(BJ) single point of a molecule in our DFT code, with a search for lower electronic states (2 atoms): 16 s on 8 vCPUs (AMD EPYC).", "ωB97M-V single point of a molecule in our DFT code, with a search for lower electronic states (2 atoms): 58 s on 8 vCPUs (AMD EPYC)."]}